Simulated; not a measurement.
{"formula": "TlAgTeF6", "space_group": "P3", "property": "electric field gradients and quadrupole couplings", "method": {"name": "r²SCAN", "program": "dft", "known_error": "In our tests on 74 crystals, 83 quadrupole couplings of various elements lay typically 10% from the measured ones, and within 25% four times in five, though small ones can be far off."}, "notes": ["The gradients are for atoms at rest. Vzz is the tensor's principal value of largest size. A site's number counts its element's sites in the structure's order.", "Spin–orbit coupling is left out, which can move the gradients at and beside Tl and Te. In our tests it moved some heavy elements' by next to nothing, and Bi's in Bi₂Se₃ by over half.", "We haven't compared a gradient at Tl with measurement, so the known error doesn't cover it.", "The remaining notes are on the crystal's structure and ground state.", "r²SCAN puts Cu's and Ag's filled d levels too high, so such a compound's gap is typically 1 to 2 eV too narrow, and can close.", "With spin–orbit coupling a gap in r²SCAN is usually too narrow, so it needn't be nearer the real one than the gap without."], "caution": "Some of these results are doubtful; see the notes after them.", "structure": {"cell": {"a": 6.425, "c": 4.305}, "sites": [["Tl", "1a", 0, 0, 0], ["Ag", "1b", "1/3", "2/3", 0.468], ["Te", "1c", "2/3", "1/3", 0.4325], ["F", "3d", 0.3177, 0.0178, 0.5484], ["F", "3d", 0.4606, 0.3736, 0.1364]], "relaxed_in": "r²SCAN", "starting_structure": "a calculated one from the Alexandria database"}, "values": {"sites": {"Tl": {"Vzz_1e21_V_per_m2": -1.64, "asymmetry": 0.0}, "Ag": {"Vzz_1e21_V_per_m2": 11.3, "asymmetry": 0.0, "Vzz_axis": "along c"}, "Te": {"Vzz_1e21_V_per_m2": -30.9, "asymmetry": 0.0}, "F1": {"Vzz_1e21_V_per_m2": 7.0, "asymmetry": 0.88}, "F2": {"Vzz_1e21_V_per_m2": 15.1, "asymmetry": 0.12}}}, "ground_state": {"method": "r²SCAN", "program": "dft", "energy_above_hull_meV_per_atom": 57, "magnetic_order": "none"}, "notes_on_the_results": {"notes": ["By Löwdin's projections, Ag's d orbitals hold 9.96 electrons, and dxy + dx²−y² − (dxz + dyz)/2 − dz² is +0.01, with z along the axis of Vzz. These counts move charge from anions to cations, so they compare only between sites with like neighbours, and to about 0.03 electron. A positive imbalance makes Vzz more positive, but uneven p orbitals, which aren't counted, often outweigh it.", "Where the asymmetry is near 1, Vzz's sign and axis say little.", "The remaining notes are on the crystal's structure and ground state.", "The crystal's relaxation began in space group P1 with 9 atoms in the primitive cell, and ended within 0.03 Å of the higher symmetry of space group P3."]}, "run_times": {"this_property": ["r²SCAN single point with electric field gradients (9 atoms, 270 k-points): 25 s on 16 vCPUs (Intel Xeon).", "r²SCAN single point (9 atoms, 270 k-points): 26 s on 16 vCPUs (Intel Xeon).", "Together these used 14 vCPU-minutes."]}}